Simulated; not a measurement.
{"formula": "MgCu6Zn6", "space_group": "Immm", "property": "electric field gradients and quadrupole couplings", "method": {"name": "r²SCAN", "program": "dft", "known_error": "In our tests on 74 crystals, 83 quadrupole couplings of various elements lay typically 10% from the measured ones, and within 25% four times in five, though small ones can be far off."}, "notes": ["The gradients are for atoms at rest. Vzz is the tensor's principal value of largest size. A coupling is the size of eQVzz/h, for the isotope's tabulated quadrupole moment Q (Stone, IAEA, INDC(NDS)-0833, 2021). A site's number counts its element's sites in the structure's order."], "caution": "Some of these results are doubtful; see the notes after them.", "structure": {"cell": {"a": 4.919, "b": 8.368, "c": 8.523}, "sites": [["Mg", "2a", 0, 0, 0], ["Cu", "4h", 0, 0.2717, 0.5], ["Cu", "8k", 0.25, 0.25, 0.25], ["Zn", "4g", 0, 0.3414, 0], ["Zn", "4i", 0, 0, 0.3473], ["Zn", "4j", 0.5, 0, 0.1943]], "relaxed_in": "r²SCAN", "starting_structure": "a calculated one from the Alexandria database"}, "values": {"sites": {"Mg": {"Vzz_1e21_V_per_m2": -0.09, "asymmetry": 0.64, "isotope": "25Mg", "quadrupole_coupling_size_MHz": 0.418, "highest_NQR_line_MHz": 0.118}, "Cu1": {"Vzz_1e21_V_per_m2": -4.75, "asymmetry": 0.39, "Vzz_axis": "along c", "isotope": "63Cu", "quadrupole_coupling_size_MHz": 25.3, "highest_NQR_line_MHz": 12.9}, "Cu2": {"Vzz_1e21_V_per_m2": -4.4, "asymmetry": 0.32, "Vzz_axis": "at 31° to its shortest bond (to Cu)", "isotope": "63Cu", "quadrupole_coupling_size_MHz": 23.4, "highest_NQR_line_MHz": 11.9}, "Zn1": {"Vzz_1e21_V_per_m2": 3.65, "asymmetry": 0.57, "isotope": "67Zn", "quadrupole_coupling_size_MHz": 10.8, "highest_NQR_line_MHz": 3.06}, "Zn2": {"Vzz_1e21_V_per_m2": -4.93, "asymmetry": 0.23, "isotope": "67Zn", "quadrupole_coupling_size_MHz": 14.5, "highest_NQR_line_MHz": 4.32}, "Zn3": {"Vzz_1e21_V_per_m2": -6.87, "asymmetry": 0.25, "isotope": "67Zn", "quadrupole_coupling_size_MHz": 20.3, "highest_NQR_line_MHz": 6.0}}}, "ground_state": {"method": "r²SCAN", "program": "dft", "energy_above_hull_meV_per_atom": 28, "magnetic_order": "none"}, "notes_on_the_results": {"notes": ["At Cu2, a coarser mesh of k-points changes the gradient by 8%.", "By Löwdin's projections, Cu1's d orbitals hold 9.82 electrons, and dxy + dx²−y² − (dxz + dyz)/2 − dz² is +0.02, with z along the axis of Vzz; Cu2's d orbitals hold 9.81 electrons, and dxy + dx²−y² − (dxz + dyz)/2 − dz² is +0.01, with z along the axis of Vzz. These counts move charge from anions to cations, so they compare only between sites with like neighbours, and to about 0.03 electron. A positive imbalance makes Vzz more positive, but uneven p orbitals, which aren't counted, often outweigh it.", "At Mg, Zn1, Zn2 and Zn3, a coarser mesh of k-points may change the gradient by up to a quarter, or by 0.04 × 10²¹ V/m² where it is small."]}, "run_times": {"this_property": ["r²SCAN single point with electric field gradients, 2 runs (13 atoms): 11 s (500 k-points) and 30 s (1,215 k-points) on 16 vCPUs (AMD EPYC).", "r²SCAN single point (13 atoms, 500 k-points): 17 s on 16 vCPUs (AMD EPYC).", "Together these used 15 vCPU-minutes."]}}